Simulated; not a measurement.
{"material": "amorphous Sb₁₂Ge₁₁As₆Te₇₁", "family": "selector and phase-change alloys", "design": {"base": "Te", "second": "Sb", "second_percent": 12, "third": "As", "third_percent": 6, "fourth": "Ge", "fourth_percent": 11}, "nominal_atomic_percent": {"As": 6.0, "Ge": 11.0, "Sb": 12.0, "Te": 71.0}, "method": "One cell of this glass, which learned potentials quenched from the melt and DFT then relaxed. One cell's values scatter about the glass's. The melts were cooled under a load, which was chosen to bring six trial glasses near their measured densities. So fast a quench leaves more disorder than a real glass has, and the composition may really crystallise or unmix. VASP then calculated the cells in r²SCAN+rVV10 at one k-point, without spin. A learned potential proposes how the ions follow a strain or a field, and directions in which it slides are pinned. That can leave one cell's modulus a fifth too high. The moduli are Voigt's averages, an upper bound. Neighbours are counted within 0.4 Å of the sum of their covalent radii but not across four-membered rings, and their means are over the atoms. The mean bond length averages each kind of bond's median. The formation energy is from the elements' crystals and molecules, with no correction. The electrons' responses are plain r²SCAN's. The spectrum is of independent electrons on a finer mesh, with the empty bands raised by HSE06's shift. Tauc's line is fitted where α is 100,000 to 400,000 per cm. The index is at 1550 nm, from that spectrum alone. The index leaves out the defects' absorption, below the Tauc gap or under 0.25 eV in r²SCAN. A nearly gapless cell's index can be a fifth from the others'.", "check_against_measurements": {"summary": "Against measurements on chalcogenide films and glasses, this method's mean error, and its root-mean-square error in a change, were: density 3% low and 4% (32 cases, and 1 with no value); Young's modulus 14% low and 20% (32 cases); index 7% high and 11% (18 cases); dielectric constant κ 4% high and 24% (8 cases, and 2 with no value); Tauc gap 22% low and 29% (27 cases). Over amorphous materials of all sorts, they were 1% high and 2% for 50 bond lengths, and 1% high and 13% for 53 coordination numbers. Between like materials the Tauc gap did no better than predicting no change. There were too few cases to judge dielectric constant κ. No formation energy or thermal conductivity was compared.", "properties": {"density": {"bar": "met", "least_change_taken_as_resolved": "10%"}, "Young's modulus": {"bar": "missed, with an error in a change of 20%, against a bar of 13% and 44% for predicting no change", "least_change_taken_as_resolved": "22%"}, "refractive index": {"bar": "missed, with an error in a change of 11%, against a bar of 3.5% and 22% for predicting no change", "least_change_taken_as_resolved": "13%"}, "mean bond length": {"bar": "missed, with an error in a change of 2.7% among films, against a bar of 2% and 22% for predicting no change", "least_change_taken_as_resolved": "4%"}, "mean coordination number": {"bar": "missed, with an error in a change of 13% (15% among films), against a bar of 10% and 69% for predicting no change", "least_change_taken_as_resolved": "17%"}}, "failed": {"Tauc gap, between like materials": "an error in a change of 29%, against a bar of 9% and 24% for predicting no change"}}, "atoms_in_the_cell": {"As": 6, "Ge": 11, "Sb": 12, "Te": 71}, "density_g_per_cm3": 5.635, "youngs_modulus_gpa": 21.241, "mean_coordination": 2.58, "mean_bond_length_angstrom": 2.784, "formation_energy_ev_per_atom": 0.056, "refractive_index": 4.912, "tauc_gap_ev": 0.618, "bulk_modulus_gpa": 18.159, "shear_modulus_gpa": 8.138, "hse06_gap_between_levels_at_gamma_ev": 0.814, "failures": ["It gave no response to a field. The electrons didn't reach self-consistency."], "structure_from_the_learned_potential": {"cubic_cell_side_angstrom": 14.948, "positions_angstrom": {"As": [[2.103, 11.31, 4.471], [1.995, 7.01, 10.311], [8.052, 5.426, 12.024], [11.773, 13.602, 14.438], [11.255, 13.924, 10.244], [0.284, 5.864, 7.488]], "Ge": [[5.75, 9.491, 4.308], [2.953, 13.614, 8.977], [1.027, 9.244, 3.601], [6.681, 2.331, 1.515], [11.939, 14.451, 7.85], [3.696, 2.0, 9.803], [7.483, 10.812, 7.232], [0.808, 5.154, 11.413], [13.622, 2.189, 11.684], [9.917, 0.924, 10.929], [9.633, 2.187, 6.802]], "Sb": [[2.271, 3.44, 1.571], [6.29, 14.919, 7.711], [4.524, 4.802, 13.372], [12.286, 6.956, 4.465], [12.375, 7.44, 11.219], [4.873, 6.466, 2.33], [12.256, 14.582, 3.267], [7.469, 11.426, 14.867], [10.996, 10.532, 8.732], [4.041, 11.759, 12.516], [12.755, 11.32, 5.877], [12.258, 10.35, 1.65]], "Te": [[14.766, 8.653, 12.234], [3.632, 9.566, 5.877], [4.795, 2.373, 7.248], [10.487, 13.502, 5.834], [4.165, 7.225, 11.671], [3.592, 0.092, 3.223], [2.552, 9.87, 13.991], [7.062, 7.3, 4.825], [1.373, 0.698, 9.198], [9.248, 8.894, 7.248], [2.338, 3.204, 12.262], [10.416, 12.685, 1.725], [6.904, 6.302, 0.242], [14.776, 8.623, 1.429], [11.637, 6.4, 7.234], [10.704, 9.34, 3.984], [2.382, 7.106, 4.488], [6.47, 3.133, 4.026], [0.851, 11.89, 14.913], [14.184, 5.607, 13.495], [13.128, 8.431, 8.623], [9.903, 5.179, 10.217], [1.868, 13.75, 13.131], [4.088, 13.279, 6.669], [9.096, 4.672, 6.241], [8.378, 0.823, 4.929], [14.417, 2.718, 14.309], [7.067, 11.666, 4.791], [13.393, 14.457, 11.659], [3.613, 3.448, 4.017], [9.158, 12.568, 12.784], [11.093, 2.894, 12.138], [14.629, 9.098, 5.845], [2.681, 5.203, 8.381], [13.864, 14.723, 0.783], [14.178, 4.37, 9.458], [14.197, 13.165, 7.582], [3.522, 12.241, 2.467], [0.33, 5.308, 3.377], [10.189, 1.385, 1.13], [8.343, 1.903, 9.078], [8.532, 12.722, 8.668], [4.819, 9.307, 1.888], [12.509, 3.297, 1.44], [4.913, 6.367, 6.702], [7.237, 11.15, 10.81], [2.627, 6.093, 0.519], [10.479, 9.547, 11.379], [6.479, 3.336, 11.645], [12.187, 2.006, 7.221], [11.597, 5.824, 0.765], [5.363, 13.276, 14.51], [5.529, 9.999, 8.767], [14.658, 11.016, 10.567], [10.379, 4.956, 3.71], [6.26, 9.552, 13.134], [4.505, 2.158, 0.103], [1.698, 14.939, 5.198], [13.005, 11.334, 13.752], [7.695, 7.023, 9.894], [10.381, 8.921, 14.766], [8.024, 0.178, 12.567], [6.2, 4.762, 8.577], [14.766, 1.395, 3.674], [8.775, 8.091, 1.958], [7.683, 14.896, 1.66], [13.975, 12.284, 3.496], [2.23, 11.055, 9.381], [0.038, 3.84, 5.733], [8.565, 3.805, 0.478], [5.012, 14.47, 10.4]]}}, "structure_relaxed_by_dft": {"cubic_cell_side_angstrom": 15.137, "positions_angstrom": {"As": [[2.296, 11.35, 4.6], [2.165, 6.896, 10.275], [8.115, 5.28, 12.271], [11.742, 13.862, 14.73], [11.428, 14.038, 10.513], [0.224, 5.935, 7.597]], "Ge": [[5.904, 9.578, 4.429], [2.911, 14.087, 9.021], [1.087, 9.353, 3.728], [6.666, 2.295, 1.373], [12.073, 14.433, 8.085], [3.602, 2.413, 9.521], [7.404, 10.969, 7.528], [0.958, 5.037, 11.377], [13.664, 2.331, 11.816], [9.96, 0.792, 11.161], [9.96, 2.02, 6.976]], "Sb": [[2.285, 3.463, 1.694], [6.43, 15.132, 7.95], [4.573, 4.655, 13.497], [12.466, 6.762, 4.643], [12.662, 7.502, 11.331], [5.27, 6.517, 2.284], [12.526, 14.818, 3.299], [7.31, 11.554, 15.027], [10.957, 10.44, 9.03], [3.809, 12.638, 12.606], [13.251, 11.516, 6.004], [12.553, 10.618, 1.594]], "Te": [[14.999, 8.938, 12.249], [3.786, 9.551, 5.996], [5.293, 2.484, 7.115], [10.589, 13.187, 6.174], [4.306, 7.015, 11.691], [3.522, 15.049, 3.167], [3.063, 10.309, 14.03], [7.313, 7.363, 4.864], [1.304, 0.993, 8.933], [9.071, 8.955, 7.538], [2.421, 3.037, 12.202], [10.577, 12.856, 1.754], [6.951, 6.202, 0.012], [0.108, 8.997, 1.362], [11.071, 5.986, 7.056], [11.24, 9.384, 4.206], [2.336, 7.135, 4.504], [6.261, 3.7, 3.544], [0.758, 11.907, 15.12], [14.813, 5.619, 13.607], [12.825, 8.22, 8.581], [10.106, 5.232, 10.601], [1.671, 14.189, 13.671], [4.089, 13.693, 6.725], [9.252, 4.188, 5.751], [8.86, 0.178, 5.471], [14.587, 2.867, 14.454], [7.095, 11.819, 5.048], [13.638, 14.754, 11.687], [3.639, 3.127, 4.174], [9.133, 12.627, 13.0], [11.121, 2.77, 12.424], [14.864, 9.179, 5.991], [2.666, 5.184, 8.25], [13.863, 15.036, 0.832], [14.284, 4.37, 9.569], [14.443, 13.341, 7.854], [3.528, 12.281, 2.495], [0.332, 5.428, 3.324], [10.236, 1.347, 1.34], [8.587, 1.965, 9.241], [8.47, 12.786, 9.078], [5.234, 9.438, 1.921], [12.674, 3.599, 1.328], [5.275, 6.457, 6.667], [6.975, 11.276, 11.114], [2.901, 6.062, 0.614], [10.653, 9.542, 11.706], [6.581, 3.207, 11.732], [12.511, 1.699, 7.211], [11.771, 6.238, 0.533], [5.467, 13.659, 14.724], [5.27, 10.399, 8.941], [14.729, 11.128, 10.46], [10.576, 5.382, 3.015], [5.91, 9.594, 13.431], [4.416, 2.024, 0.107], [1.75, 0.122, 5.279], [13.176, 11.652, 13.998], [7.837, 7.029, 10.253], [10.427, 9.119, 0.111], [8.002, 0.054, 12.779], [6.436, 4.89, 8.61], [14.968, 1.499, 3.639], [9.053, 9.073, 2.534], [7.788, 15.136, 1.852], [14.303, 12.495, 3.599], [2.2, 11.478, 9.516], [14.955, 4.025, 5.708], [8.636, 3.781, 0.488], [4.871, 15.085, 10.516]]}}, "run_times": ["melt and quench on a learned NEP in LAMMPS, and an anneal on PET-MAD-S 1.6, 6 runs (100 atoms): 722 to 868 s each on 4 vCPUs (Intel Xeon).", "r²SCAN+rVV10 relaxation in VASP, 6 runs (100 atoms): 701 to 1,724 s each on 16 vCPUs (AMD EPYC, Intel Xeon).", "a step, with no result, 4 runs: 74 to 10,096 s each on 16 vCPUs (AMD EPYC, Intel Xeon).", "r²SCAN+rVV10 elastic constants in VASP, 6 runs (100 atoms): 786 to 1,957 s each on 16 vCPUs (AMD EPYC, Intel Xeon).", "HSE06 levels in VASP, 4 runs (100 atoms): 189 to 284 s each on 16 vCPUs (AMD EPYC, Intel Xeon).", "r²SCAN optical spectrum in VASP, 4 runs (100 atoms): 353 to 804 s each on 16 vCPUs (AMD EPYC, Intel Xeon)."]}